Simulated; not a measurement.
{"formula": "Nb3Si", "space_group": "I-4", "property": "relaxed structure and formation energy", "method": {"name": "r²SCAN", "program": "dft", "known_error": "On alloys and other crystals with few anions or none in our tests, it missed measured formation enthalpies by 0.05 eV per atom and volumes by 1.5% on average."}, "notes": ["The hull is built from a list of measured and predicted phases of these elements, in the same method. Most of those were relaxed by a learned potential and then loosely by DFT, which in a few left the potential's cell as it was.", "In our tests the cohesive energies of 22 transition metals missed by 0.4 eV per atom on average, and a compound carries its elements' errors in proportion.", "The states at the Fermi level are averaged over about 0.1 eV.", "A label such as Nb1 counts that element's sites, in the structure's order.", "The formation energy is relative to bcc Nb and diamond Si."], "values": {"formation_energy_eV_per_atom": -0.445, "energy_above_hull_meV_per_atom": 47, "cohesive_energy_eV_per_atom": 6.44, "band_gap_eV": 0.0, "states_at_fermi_level_per_eV_per_atom": 0.69, "unenhanced_sommerfeld_coefficient_mJ_per_K2_per_mol_of_atoms": 1.62, "density_g_per_cm3": 7.47, "volume_Å3_per_atom": 17.04, "magnetic_order": "none", "dimensions_of_bonding": 3, "is_polar": false, "nearest_neighbours_Å": {"Nb–Si": 2.59}, "neighbours": {"Nb1": "4 Si at 2.59 to 2.68 Å and 10 Nb at 2.90 to 3.43 Å", "Nb2": "2 Si at 2.60 and 2.71 Å and 12 Nb (1 at 2.62 and 11 at 3.00 to 3.28 Å)", "Nb3": "3 Si (1 at 2.61, 1 at 2.67 and 1 at 2.90 Å) and 10 Nb at 2.90 to 3.28 Å", "Si": "9 Nb at 2.59 to 2.90 Å"}, "shortest_distances_of_other_pairs_Å": {"Si–Si": 3.88}, "lowest_mixture_of_other_formulas": [{"formula": "Nb5Si3", "space_group": "I4/mcm", "share_of_atoms": 0.667, "formation_energy_eV_per_atom": -0.738, "structure_is_from": "the Materials Project"}, {"formula": "Nb", "share_of_atoms": 0.333}], "energy_above_that_mixture_meV_per_atom": 47}, "measured": ["Measured on Nb3Si (A15, Pm-3n): Sommerfeld coefficient 6 mJ/(K²·mol of atoms).", "Measured on Nb3Si (A15, Pm-3n): band gap 0 eV (a metal, no gap).", "Measured on Nb3Si (Pm-3n): band gap 0 eV (a metal, no gap).", "Measured on Nb3Si (hexagonal): density 7.8 g/cm³.", "Measured on Nb3Si (Ti3P type, P42/n): density 7.53 g/cm³.", "Measured on Nb3Si (Pm-3m): volume 18.79 Å³/atom (diffraction)."], "structure": {"cell": {"a": 10.294, "c": 5.145}, "sites": [["Nb", "8g", 0.0142, 0.1428, 0.2359], ["Nb", "8g", 0.0823, 0.5968, 0.0125], ["Nb", "8g", 0.1924, 0.7166, 0.4962], ["Si", "8g", 0.0264, 0.2086, 0.7324]], "relaxed_in": "r²SCAN", "before_relaxation": {"source": "a calculated one from the Materials Project", "space_group": "I-4", "cell": {"a": 10.353, "c": 5.166}, "sites": [["Nb", "8g", 0.0184, 0.1425, 0.2351], ["Nb", "8g", 0.0817, 0.5993, 0.0105], ["Nb", "8g", 0.188, 0.717, 0.4977], ["Si", "8g", 0.0315, 0.2077, 0.7303]]}}, "notes_on_the_results": {"notes": ["DFT reaches this structure both by itself and after a learned potential has taken the relaxation's first steps. No distortion of lower symmetry was looked for, except any that an order of spins or orbitals brings, so the crystal may be unstable against one.", "Another structure of this formula, a measured one (COD 2106741) in space group P4_2/n, lies 36 meV per atom below the crystal. That structure has a formation energy of −0.481 eV per atom and 17.0 Å³ per atom, and is listed with 32 atoms in its primitive cell. On its own mesh of k-points, that structure's gap is zero in r²SCAN.", "No lower state came from starting with parallel or opposed spins."]}, "run_times": {"relaxation_and_ground_state": ["r²SCAN single point, 4 runs (16 atoms): from 16 s (160 k-points, light settings) to 55 s (45 k-points, spin-polarised) on 4 vCPUs (Intel Xeon), summing to 2.2 min.", "r²SCAN single point, 10 runs: from 11 s (16 atoms, 320 k-points) to 4.2 min (16 atoms, 160 k-points, spin-polarised, light settings) on 16 vCPUs (Intel Xeon), summing to 19 min.", "r²SCAN relaxation, 2 runs (16 atoms): 29 s (81 k-points, 6 steps) and 80 s (160 k-points, 11 steps) on 16 vCPUs (Intel Xeon).", "r²SCAN single point with band energies (16 atoms, 160 k-points, bands at 166 k-points): 69 s on 16 vCPUs (Intel Xeon).", "Together these used 5.9 vCPU-hours."]}}